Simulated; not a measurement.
{"formula": "BaSe", "space_group": "Fm-3m", "property": "quasiparticle band gap", "method": {"name": "G₀W₀ from r²SCAN, without phonons or spin–orbit coupling, but for the values that name the coupling", "program": "dft", "known_error": "In our tests on 44 semiconductors without heavy atoms, none an oxide, G₀W₀ from r²SCAN missed the measured band gap by 0.15 eV on average, and was more often too wide."}, "notes": ["For the gap with spin–orbit coupling, each band edge is moved as the coupling moves it in r²SCAN.", "Excitons absorb light below this gap: by some tens of meV in a covalent semiconductor, by up to several tenths of an eV in an oxide, and by 1 to 4 eV where molecular ions or separate groups, such as NO₂⁻ or VO₄³⁻, hold them.", "The DFT code gives the quasiparticle levels, and our own scripts extrapolate them in plane waves and k-points and interpolate them onto a denser mesh of k-points."], "values": {"band_gap_eV": 3.58, "gap_type": "indirect", "valence_top_at": "Γ", "conduction_bottom_at": "X", "least_direct_gap_eV": 3.8, "least_direct_gap_at": "X", "numerical_error_eV": 0.07, "quasiparticle_weight_at_valence_top": 0.78, "quasiparticle_weight_at_conduction_bottom": 0.82, "gap_between_the_same_states_in_r²SCAN_eV": 2.36, "gap_between_the_same_states_with_bare_exchange_eV": 8.5, "band_gap_with_spin_orbit_eV": 3.45, "least_direct_gap_with_spin_orbit_eV": 3.65}, "measured": ["Measured: band gap 3.42 eV (NaCl type, single crystal, 2 K, indirect, X conduction band to Γ valence band).", "Measured: band gap 3.6 eV.", "Measured: band gap 3.7 eV.", "Measured: smallest direct gap 3.66 eV (NaCl structure, 2 K, at X).", "Measured: smallest direct gap 3.66 eV (NaCl type, single crystal, 2 K, direct gap at X point)."], "structure": {"cell": {"a": 6.609}, "sites": [["Ba", "4a", 0, 0, 0], ["Se", "4b", 0.5, 0.5, 0.5]], "relaxed_in": "r²SCAN+rVV10", "starting_structure": "a measured one from the Crystallography Open Database"}, "ground_state": {"method": "r²SCAN+rVV10", "program": "dft", "energy_above_hull_meV_per_atom": 0, "band_gap_eV": 2.31, "magnetic_order": "none"}, "notes_on_the_results": {"notes": ["G₀W₀ starts from r²SCAN without rVV10, whose gap on this structure is 2.36 eV.", "On 64 k-points, with the screening and the empty bands cut off at 100 eV, G₀W₀'s gap is an unconverged 3.25 eV. Extrapolating the mesh, from 27 and 64 points, changes that by +0.05 eV. Extrapolating the basis, by runs with harder PAW files and cutoffs of up to 400 eV on a coarser mesh, and by a remainder that is fitted to higher cutoffs in small cells, changes it by +0.28 eV. The numerical error is about ±0.07 eV, mostly from the basis."]}, "run_times": {"this_property": ["G₀W₀@r²SCAN quasiparticle energies with their ground state, 6 runs (2 atoms): from 5 s (2×2×2 k-mesh, 177 bands, 100 eV screening cutoff) to 22 s (2×2×2 k-mesh, 1,324 bands, 400 eV screening cutoff) on 4 vCPUs (AMD EPYC), summing to 62 s.", "r²SCAN+rVV10 single point with band energies (2 atoms, 5×5×5 k-mesh, bands at 7 k-points): 5 s on 4 vCPUs (AMD EPYC).", "r²SCAN single point, 2 runs (2 atoms): 5 s (5×5×5 k-mesh) and 5 s (8×8×8 k-mesh) on 4 vCPUs (AMD EPYC).", "r²SCAN single point with band energies, 3 runs (2 atoms, 5×5×5 k-mesh): from 4 s (bands at 11 k-points) to 6 s (bands at 47 k-points) on 4 vCPUs (AMD EPYC), summing to 15 s.", "r²SCAN+SOC single point with band energies (2 atoms, 5×5×5 k-mesh, with a search for the band edges over many further k-points): 6 s on 4 vCPUs (AMD EPYC).", "Together these used 6.5 vCPU-minutes."]}}